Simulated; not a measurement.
{"formula": "CrF2", "space_group": "P2_1/c", "property": "lattice thermal conductivity", "of": {"temperature_K": 300}, "method": {"name": "the phonons' Boltzmann equation with three-phonon, four-phonon and isotope scattering but none by spins, and wave-like tunnelling between branches, on forces from r²SCAN+U", "program": "The DFT code, phono3py 4.13 and FourPhonon 1.3, with our own scripts for the force constants", "known_error": "In our test of r²SCAN near 300 K on 44 crystals that are bonded in three dimensions, it lay typically 13% above single crystals' measured values and 50% above polycrystals', and one in ten was off by a factor of 2. None of those was a metal or a magnet, or held hydrogen."}, "notes": ["The conductivity is a mean over directions, for the perfect lattice as it is at 0 K, whether or not that survives to this temperature.", "The force constants were fitted to the forces in 244 randomly displaced supercells, with Born charges found by perturbation theory with PBEsol+U, on the crystal as relaxed in that, with a U of 2.8 eV on Cr.", "The forces are those of the ferromagnetic state that was calculated, at 0 K. Heat that the spins carry is left out, and so is their scattering of phonons. That scattering would lower the lattice's part, above all where the spins are disordered. In our test at 300 K, MnF₂, MnO and MnTe, and NiO and Fe₂O₃ with a U, came out at 0.7 to 1.4 times their measured conductivities, but Cr₂O₃ at 3.4 times.", "The strongest bonds set the cubic forces' share, which says little of a loosely held atom.", "The carriers' medians are weighted by the heat that each mode carries, and that of the free path needn't be the product of the other two. These medians follow whichever modes still carry the heat, so more scattering can raise them.", "The carriers' speed along a direction is only its part that way, and the figures that name no direction are of the mean.", "Branches are counted from the lowest at each wavevector.", "The phonons' mesh has 2,145 wavevectors, and a listed mode's share of the heat is that of all its equivalent wavevectors together. The modes nearest Γ also stand for the longer waves that the mesh misses, so their shares, and those of the lowest frequencies, depend on the mesh. The four-phonon rates are sampled at random, so the lifetime and share of a mode that is scattered mostly that way can be far off.", "Tunnelling between branches is in the conductivity, and is left out of the shares of the heat and of the medians.", "The grains' walls are taken to scatter every phonon. The values by axis within one grain have the bulk crystal's tunnelling.", "The heat capacity and the diffusivity too are the vibrations' alone.", "Wavevectors q are in the reciprocal axes of the conventional cell.", "The remaining notes are on the crystal's structure and ground state.", "In our tests on five chlorides and bromides, the gap in r²SCAN with a U was up to 1.5 eV too narrow. We have tested no fluoride, whose gap may be several eV too narrow.", "r²SCAN+U can choose the wrong magnetic order, or give one to a crystal that really has none."], "caution": "The crystal's structure or ground state is in some doubt; see the notes after the results.", "structure": {"cell": {"a": 3.57, "b": 4.679, "c": 5.533, "beta": 122.04}, "sites": [["Cr", "2a", 0, 0, 0], ["F", "4e", 0.2473, 0.1969, 0.7949]], "relaxed_in": "r²SCAN+U (U = 1 eV on Cr)", "starting_structure": "a measured one from the Crystallography Open Database"}, "values": {"conductivity_W_per_m_K": 5.2, "conductivity_by_axis_W_per_m_K": {"a": 4.0, "b": 4.5, "c": 8.9}, "principal_conductivities_W_per_m_K": [2.0, 4.5, 8.9], "isotopically_pure_conductivity_W_per_m_K": 5.2, "conductivity_in_100_nm_grains_W_per_m_K": 4.5, "conductivity_by_axis_within_one_100_nm_grain_W_per_m_K": {"a": 3.5, "b": 4.0, "c": 7.8}, "frequency_below_which_heat_is_carried_in_100_nm_grains_cm-1": {"50%": 91, "90%": 344}, "percent_of_heat_by_the_lowest_three_branches_in_100_nm_grains": 58, "lattice_thermal_diffusivity_mm2_per_s": 1.9, "isochoric_heat_capacity_MJ_per_m3_K": 2.7, "heat_carriers": {"median_free_path_nm": 7.3, "median_speed_km_per_s": 2.6, "median_lifetime_ps": 2.7, "percent_of_heat_capacity_that_carries_half_the_heat": 5.3}, "heat_carriers_along_the_best_direction": {"median_speed_km_per_s": 2.3, "median_lifetime_ps": 2.6, "percent_of_heat_capacity_that_carries_half_the_heat": 3.9}, "heat_carriers_along_the_worst_direction": {"median_speed_km_per_s": 1.4, "median_lifetime_ps": 3.5, "percent_of_heat_capacity_that_carries_half_the_heat": 1.6}, "frequency_below_which_heat_is_carried_cm-1": {"50%": 83, "90%": 322}, "percent_of_heat_by_frequency_cm-1": {"0 to 50": 25, "50 to 100": 36, "100 to 150": 13, "150 to 200": 8, "200 to 250": 2, "250 to 300": 3, "300 to 350": 3, "350 to 400": 3, "over 400": 5}, "percent_of_heat_by_branch": {"1": 32, "2": 23, "3": 7, "4": 7, "5": 5, "6": 4, "7 to 18": 23}, "modes_that_carry_the_most_heat": [{"branch": 2, "at": "q = (1/15, 0, −1/11)", "equivalent_wavevectors": 2, "frequency_cm-1": 22, "speed_km_per_s": 3.8, "lifetime_ps": 37, "percent_of_heat": 1.1}, {"branch": 1, "at": "q = (1/15, 1/13, 1/11)", "equivalent_wavevectors": 4, "frequency_cm-1": 24, "speed_km_per_s": 4.3, "lifetime_ps": 19, "percent_of_heat": 1.0}, {"branch": 1, "at": "q = (0, 1/13, 1/11)", "equivalent_wavevectors": 4, "frequency_cm-1": 13, "speed_km_per_s": 2.2, "lifetime_ps": 57, "percent_of_heat": 0.9}, {"branch": 1, "at": "q = (1/15, 1/13, −1/11)", "equivalent_wavevectors": 4, "frequency_cm-1": 22, "speed_km_per_s": 2.8, "lifetime_ps": 35, "percent_of_heat": 0.9}, {"branch": 1, "at": "q = (0, 1/13, 0)", "equivalent_wavevectors": 2, "frequency_cm-1": 13, "speed_km_per_s": 2.4, "lifetime_ps": 71, "percent_of_heat": 0.7}, {"branch": 1, "at": "q = (1/15, 1/13, 0)", "equivalent_wavevectors": 4, "frequency_cm-1": 14, "speed_km_per_s": 2.6, "lifetime_ps": 28, "percent_of_heat": 0.6}, {"branch": 3, "at": "q = (0, 0, 1/11)", "equivalent_wavevectors": 2, "frequency_cm-1": 33, "speed_km_per_s": 5.3, "lifetime_ps": 11, "percent_of_heat": 0.6}, {"branch": 1, "at": "q = (1/15, 0, 0)", "equivalent_wavevectors": 2, "frequency_cm-1": 12, "speed_km_per_s": 1.6, "lifetime_ps": 110, "percent_of_heat": 0.6}], "heat_capacity_weighted_anharmonic_linewidth_percent_of_frequency": 3.3, "cubic_forces_at_classical_thermal_displacements_percent_of_harmonic": 22, "four_phonon_percent_of_heat_carrying_phonons_scattering": 17, "tunnelling_percent_of_conductivity": 6}, "ground_state": {"method": "r²SCAN+U", "program": "dft", "energy_above_hull_meV_per_atom": 14, "magnetic_order": "ferromagnetic"}, "notes_on_the_results": {"notes": ["The direction of the lowest principal value lies 1° from the normal to b and c.", "The conductivity would be 22% higher without four-phonon scattering, and 2% lower in the relaxation-time approximation.", "Our own correction for the longest sound waves, which phono3py's mesh samples poorly, gives 5% of the conductivity.", "Tunnelling isn't calculated again for the mean values without four-phonon scattering, with one isotope of each element and in grains, but is held at 0.31 W/(m K).", "By the fitted force constants, the lowest optical mode at Γ is 54 cm⁻¹, with 100% of its kinetic energy on F; and the lowest mode of the waves that double the cell, at q = (1/2, 0, 0), is 58 cm⁻¹, moving the atoms mostly along c, with 58% of its kinetic energy on Cr and 42% on F.", "A separate calculation of its harmonic spectrum, by frozen waves, found no imaginary mode at its own wavevectors.", "The remaining notes are on the crystal's structure and ground state.", "The lowest calculated mixture of competing phases rests on the fitted energy of Cr, with which that metal's compounds are usually off by 0.1 eV for each of its atoms, and seldom by over 0.3. Alloys and other metal-rich compounds of Cr are left out in r²SCAN+U, and one of them might lower the mixture."]}, "run_times": {"this_property": ["Drawing of randomly displaced supercells: 1 s on 4 vCPUs (AMD EPYC).", "r²SCAN+U single point, 146 runs (spin-polarised): from 11 s (24 atoms, 20 k-points) to 45 s (30 atoms, 50 k-points) on 16 vCPUs (AMD EPYC), summing to 39 min.", "r²SCAN+U single point, 102 runs (spin-polarised): from 19 s (18 atoms, 24 k-points) to 45 s (24 atoms, 18 k-points) on 4 vCPUs (AMD EPYC), summing to 54 min.", "PBEsol+U single point, 4 runs (6 atoms, spin-polarised): from 5 s (72 k-points, light settings) to 8 s (120 k-points) on 4 vCPUs (AMD EPYC), summing to 27 s.", "PBEsol+U search for the lowest filling of the orbitals, 2 runs (6 atoms, 36 k-points, spin-polarised, light settings): 3 to 8 s each on 4 vCPUs (AMD EPYC).", "PBEsol+U relaxation (6 atoms, 120 k-points, spin-polarised, 7 steps): 13 s on 4 vCPUs (AMD EPYC).", "PBEsol+U relaxation (6 atoms, 480 k-points, spin-polarised, 2 steps): 12 s on 16 vCPUs (AMD EPYC).", "PBEsol+U single point with band energies, 2 runs (6 atoms, 480 k-points, spin-polarised): 17 s (bands at 15 k-points) and 30 s (bands at 225 k-points) on 4 vCPUs (AMD EPYC).", "PBEsol+U DFPT permittivity and Born charges with their ground state (6 atoms, 200 k-points, 480-point k-mesh for the field's response in a reduced basis, 960-point k-mesh for the sum of the electric susceptibility, spin-polarised): 78 s on 16 vCPUs (AMD EPYC).", "phono3py and FourPhonon, phonon Boltzmann transport with three-phonon scattering and randomly sampled four-phonon processes, after a fit of force constants to given forces (6 atoms, 2,145 three-phonon q-points): 5.5 min on 16 vCPUs (AMD EPYC).", "Together these used 16 vCPU-hours."]}}